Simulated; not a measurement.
{"formula": "Ca3Ag2Au2", "space_group": "Cmmm", "property": "relaxed structure and formation energy", "method": {"name": "r²SCAN", "program": "dft", "known_error": "On alloys and other crystals with few anions or none in our tests, it missed measured formation enthalpies by 0.05 eV per atom and volumes by 1.5% on average. Its competing phases and elements may have used any of our builds. Put on one zero, their energies agreed within 0.13 meV per atom in nine of ten, but about one magnetic run in fifty ended in another state."}, "notes": ["A learned potential took the relaxation's first steps, and DFT finished it. No distortion of lower symmetry was looked for, except any that an order of spins or orbitals brings, so the crystal may be unstable against one.", "The values with spin–orbit coupling rest on a further run, with no atom moved. All the others leave it out.", "The hull is built from a list of measured and predicted phases of these elements, in the same method. Most of those were relaxed by a learned potential and then loosely by DFT, which in a few left the potential's cell as it was.", "In our tests the cohesive energies of 22 transition metals missed by 0.4 eV per atom on average, and a compound carries its elements' errors in proportion.", "The states at the Fermi level are averaged over about 0.1 eV.", "A label such as Ca1 counts that element's sites, in the structure's order.", "The formation energy is relative to fcc Ca, fcc Ag and fcc Au.", "Our list of phases has no other structure of this formula, so none was compared."], "values": {"formation_energy_eV_per_atom": -0.512, "energy_above_hull_meV_per_atom": 96, "cohesive_energy_eV_per_atom": 3.2, "band_gap_eV": 0.0, "states_at_fermi_level_per_eV_per_atom": 0.45, "unenhanced_sommerfeld_coefficient_mJ_per_K2_per_mol_of_atoms": 1.05, "density_g_per_cm3": 7.09, "volume_Å3_per_atom": 24.41, "magnetic_order": "none", "formation_energy_with_spin_orbit_eV_per_atom": -0.514, "band_gap_with_spin_orbit_eV": 0.0, "states_at_fermi_level_with_spin_orbit_per_eV_per_atom": 0.44, "dimensions_of_bonding": 3, "is_polar": false, "nearest_neighbours_Å": {"Ag–Au": 2.83, "Au–Au": 2.83, "Ca–Au": 2.97, "Ca–Ag": 3.23}, "neighbours": {"Ca1": "8 Ag at 3.23 Å and 4 Ca (2 at 3.54 and 2 at 3.79 Å)", "Ca2": "6 Au (4 at 2.97 and 2 at 3.26 Å), 4 Ag at 3.51 Å and 1 Ca at 3.54 Å", "Ag": "1 Au at 2.83 Å, 1 Ag at 3.01 Å and 8 Ca (4 at 3.23 and 4 at 3.51 Å)", "Au": "2 Au at 2.83 Å, 1 Ag at 2.83 Å and 6 Ca (4 at 2.97 and 2 at 3.26 Å)"}, "lowest_mixture_of_other_formulas": [{"formula": "CaAu", "space_group": "P2_1/m", "share_of_atoms": 0.571, "formation_energy_eV_per_atom": -0.853, "structure_is_by_analogy": true}, {"formula": "CaAg2", "space_group": "Imma", "share_of_atoms": 0.429, "formation_energy_eV_per_atom": -0.28, "structure_is_from": "the Materials Project"}], "energy_above_that_mixture_meV_per_atom": 96}, "structure": {"cell": {"a": 4.281, "b": 21.05, "c": 3.793}, "sites": [["Ca", "2a", 0, 0, 0], ["Ca", "4i", 0, 0.1682, 0], ["Ag", "4j", 0, 0.4285, 0.5], ["Au", "4j", 0, 0.2939, 0.5]], "relaxed_in": "r²SCAN", "before_relaxation": {"source": "a calculated one from the Alexandria database", "space_group": "Cmmm", "cell": {"a": 4.296, "b": 21.363, "c": 3.817}, "sites": [["Ca", "2a", 0, 0, 0], ["Ca", "4i", 0, 0.1673, 0], ["Ag", "4j", 0, 0.4282, 0.5], ["Au", "4j", 0, 0.2938, 0.5]]}}, "notes_on_the_results": {"notes": ["No lower state came from starting with parallel spins."]}, "run_times": {"relaxation_and_ground_state": ["The learned potential PET-MAD, first guess at the structure, which DFT may not use (7 atoms): 13 s on 4 vCPUs (Intel Xeon).", "r²SCAN single point, 5 runs (7 atoms): from 6 s (243 k-points, light settings) to 19 s (243 k-points, spin-polarised, light settings) on 4 vCPUs, summing to 61 s.", "r²SCAN relaxation, 2 runs (7 atoms): 10 s (224 k-points, 6 steps) and 13 s (528 k-points, 5 steps) on 16 vCPUs (AMD EPYC).", "r²SCAN single point with band energies (7 atoms, 288 k-points, bands at 230 k-points): 13 s on 16 vCPUs (AMD EPYC).", "r²SCAN single point with density of states (7 atoms, 100 k-points, 800-point k-mesh for the density of states): 11 s on 4 vCPUs (AMD EPYC).", "r²SCAN+SOC single point with density of states (7 atoms, 100 k-points, 800-point k-mesh for the density of states): 21 s on 16 vCPUs (AMD EPYC).", "Together these used 21 vCPU-minutes."]}}